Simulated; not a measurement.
{"title": "Selective deposition: HfCl₄ [hafnium tetrachloride] on a layer of the inhibitor SiMe₂(nOct)(NMe₂) [(dimethylamino)dimethyl(octyl)silane] on amorphous HfO₂ with 6.7 OH per nm²", "layer": {"each_molecule_binds_by": "SiMe₂(nOct)(NMe₂) + H* → SiC₁₀H₂₃* + C₂H₇N", "note": "The layer is taken as given here, whether or not it would form and last at a process's temperature."}, "notation": "A star marks what is bound to the surface, and an inhibitor's group is written as its formula in square brackets.", "series": [{"series": "Selective deposition: HfCl₄ [hafnium tetrachloride] on a layer of SiMe₂(nOct)(NMe₂) [(dimethylamino)dimethyl(octyl)silane] on each surface", "what_changes": "the surface"}, {"series": "Selective deposition: each precursor on a layer of SiMe₂(nOct)(NMe₂) [(dimethylamino)dimethyl(octyl)silane] on amorphous HfO₂ with 6.7 OH per nm²", "what_changes": "the precursor"}, {"series": "Selective deposition: HfCl₄ [hafnium tetrachloride] on a layer of each inhibitor on amorphous HfO₂ with 6.7 OH per nm²", "what_changes": "the inhibitor"}], "method": {"slab": "The slab was cut from a glass that the learned potential PET-MAD-S 1.6 quenched from the melt, and that r²SCAN+rVV10 relaxed to zero stress. Its lower part is held, and carries three split water molecules. That potential placed the water, and annealed the slab, and r²SCAN+rVV10 then chose among several forms. Learned potentials proposed the layer's packing. For this record DFT relaxed all but the 49 held atoms of the slab's 204 (Hf₂₈Si₃C₃₀H₈₀O₆₃), in a periodic cell of 11.05 by 10.82 Å at 92° (1.19 nm²) that is 37.5 Å high. Those atoms and that height are the full layer's.", "dft": "Plane-wave PAW DFT, with a cutoff of 540 eV (around which the plane waves fade out), the Γ point alone, Gaussian smearing of 0.01 eV and a dipole correction. Each gas is one molecule in a box, at the same cutoff. Structures were converged on r²SCAN+rVV10's own forces, to 0.05 eV/Å, or at worst 0.1, unless a doubt says otherwise, by our optimiser, in which a learned potential only chooses the next point. Each energy is then a single point with a search for lower electronic states, magnetic ones included. The values in HSE06-D3(BJ), optB88-vdW, rev-vdW-DF2 and ωB97M-V are such single points on r²SCAN+rVV10's structures, and not those methods' own minima or saddles.", "search": "The structures were proposed by the potential PET-MAD (PET-MAD-S 1.6, learned from r²SCAN without spin), with D3(BJ) added. For binding, the whole precursor was dropped on the layer from up to 30 starts, and the lowest were briefly annealed with the layer. A reaction's own start counts as bound too, unless the potential's way in to it has a hump that would hinder it. A lower start behind such a hump is noted, or listed as a reaction if it binds by over 1.8 eV. Each search's energies count from the lowest, in DFT, of a few forms of the layer alone, among them any lower one that it had itself made. These reactions were searched, unless a note says otherwise: the sort that is fastest on the clean face and up to two others, at the roomiest places that the layer leaves, and the likeliest of a few sorts of attack on the inhibitor. For each, the precursor was lowered into the layer from up to 30 starts, held with its bonds half made, and annealed. The lowest structures were climbed to saddles, or scanned along those bonds. Where the top was low, the precursor was also drawn back out by stages, to look for a higher point on its way in. DFT then converged the best path's top and its products, but didn't follow the path between them. A saddle has a negative curvature in DFT along the reacting bonds, and may have soft unstable motions besides. Where none was reached, the top is a structure that springs held, without the springs' energy, which can lie above or below the true saddle. Where the way in has a top too, the values are for the one whose free energy at 500 K is estimated to be higher, and each rate takes whichever is higher by its own method and temperature. A second learned potential also annealed some of the best structures, and its structure is used where DFT found that clearly lower. Where that had lowered a saddle much, its products were also relaxed from there, and are given if they're clearly lower. A lower pose or path, or another reaction altogether, may exist.", "states": "All of these are r²SCAN+rVV10's, unless a key names another method. An atom's number is its place in the cell, and a bonded neighbour is any atom within about 1.3 times the sum of the covalent radii, which at a saddle can be a mere contact. Energies count from the surface before the step, with any arriving gas far away. A slab's gap and edges are those of the whole thin slab at its k-points, surface states and underside included, so they aren't the material's own. The dipole is the whole cell's, and is positive where its positive end is on top. The room above a site is the mean distance to the inhibitors' nearest heavy atom from points 1.5, 3 and 4.5 Å above it, each counted up to 6 Å. Positions are those of the precursor and the atoms that hold it, with the vacuum along +z.", "rates": "Rates are by transition-state theory, from each named method's energies on r²SCAN+rVV10's structures, with a value for each temperature. The spread is the range of the methods' logarithms. rev-vdW-DF2 and optB88-vdW are close kin, so their agreement shows little. Gases are ideal, with their translation, rigid rotation, symmetry number and spin. Vibrations from the clean face are r²SCAN+rVV10's harmonic ones for the same sort of state without the inhibitor, so they leave out any entropy that crowding takes. Estimated vibrations come from a rule of ours, which turns a gas's rigid motions into soft vibrations and is fitted to calculated ones, so their prefactors are only typical ones. On 919 calculated states, most of them outside that fit, it misses the free energy's thermal part by 12% on average (about 13-fold in a rate at 280 °C), and by far more with bulky ligands, so it's shifted to match a like calculated state where there is one. Every site is taken to cover 0.2 nm², to match the calculated one, to ignore its neighbours and to trap each molecule that strikes it while it's empty. Desorption follows from that by detailed balance. “At once” marks a constant over kT/h, about 10¹³ s⁻¹, where this theory fails and no spread is given. A reaction's rate is how fast an unreacted site is converted for good, if that were its only reaction. A product can fall back until its by-product leaves, or until a further step uses it up, which is assumed to take a second. Only the time that a site spends unreacted is counted, so a rate can exceed that step's. The rate includes the wait for a molecule, so it can't exceed the collisions, and methods that all reach that limit may still differ on the barrier. Tunnelling, other conformers and a weakly bound molecule's free gliding are left out, so the spread isn't the whole error. These are single steps on an ideal face, and not rates of growth. An unbonded top on the way in has a loose molecule's estimate, plus 0.14 eV at 500 K, which is the mean excess of six such tops' own vibrations on oxides."}, "known_errors": ["This method's transition states missed our check against measurements: r²SCAN+rVV10 put 18 of 19, mostly of small molecules on silicon and metals, lower against the gas than experiments do, and was off by 0.38 eV on average (76% of their mean size, or 3.7 decades in a rate at 250 °C), and rev-vdW-DF2 by 0.30 eV (59%). A second check judged r²SCAN+rVV10's mean errors by pass marks that we fixed beforehand. Its measurements are mostly of small molecules, and its desorptions mostly of weakly bound ones, near 200 K. The 55 free-energy barriers to desorption from metals were 22% off, mostly too high, which passes, but is no better than guessing one value for all (rev-vdW-DF2 was 30% off, mostly too low, and misses). Without Au and Ag r²SCAN+rVV10's error is 32%, which would miss. The 31 on bare oxides and graphite were 18% off, which passes (rev-vdW-DF2 was 29% off, and misses). The 20 prefactors of desorption were 1.5 decades off, mostly too high, which only just passes, but is no better than guessing one value for all. The 16 free-energy barriers to a first reaction on metals were 26% off, mostly too low, which misses (rev-vdW-DF2 was 26% off, mostly too low, and misses). The 14 free-energy barriers to a layer's decomposition on metals were 51% off, mostly too high, which misses, and is no better than guessing one value for all (rev-vdW-DF2 was 50% off, and misses). The worst was four times too high, in a perfect layer that left its fragments no free site, and 3 more layers gave no value. The 10 chances that a precursor reacts at a collision were 4.2 decades off, too high in 8, which misses, and is no better than guessing one value for all (rev-vdW-DF2 was 4.0 decades off, too high in 8, and misses). About half of those references are our estimates from the dose that saturates a face, whereas the calculation is for its best site. The 12 chances that H₂ or CH₄ reacts at a collision with a metal were 1.6 decades off, too high in 12, which passes (rev-vdW-DF2 was 1.0 decades off, too high in 10, and passes). The 43 full layers' densities were 27% off, which misses. On metals the outcome was right for 42 of 43 molecules that react on heating, and 18 of 27 that leave whole, which misses. Another 5 of its slowest cases hadn't ended. No rate was checked for a precursor of Mo, Ru or Hf, on a native oxide, or for any precursor on a layer.", "The layer is one packing in a small periodic cell, on an ideal slab, and a missing molecule repeats in every cell. A real layer has a range of gaps, and boundaries and dirt, and can spread aside to make room. A co-reactant can also change it, as by hydrolysing a silane's remaining ligands. So these numbers don't say whether a real film grows. No barrier in a layer has been checked against a measurement.", "Forty cases on layers were searched again, from another seed and with twice the effort. In r²SCAN+rVV10, 76 bound states moved by 0.06 eV on average (5% of the binding), and three were lower by 0.2 to 0.9 eV. 126 reactions' tops moved by 0.15 eV (13% of their mean distance from the gas's level): 12 were lower by 0.2 to 1.3 eV, and 14 higher by 0.2 to 1.0. So the fastest rate at 250 °C moved over a hundredfold on 17 of 75 faces. Both searches share their potentials and their rules for sites, and can miss the same path.", "Outside the rates, energies are electronic ones, extrapolated to no smearing, with no zero-point, thermal or entropy terms and no spin–orbit coupling. They hold for this slab and coverage, and the slab's size wasn't varied for this case.", "These are calculated steps on ideal slabs, and no forecast of whether or where a film grows, even where the methods agree. A rule that we built on such steps called 22 of 50 published cases of selective deposition rightly (44%), where always saying “no selectivity” gets 25."], "doubts": ["This is one patch of 1.2 nm² of one glass, whose sites differ from each other and from other patches'."], "on_the_full_layer": {"the_layer_alone": {"room_above_the_roomiest_site_Å": 3.5, "gap_eV": {"r²SCAN+rVV10": 4.32, "HSE06-D3(BJ)": 5.43}, "band_edges_from_the_vacuum_eV": {"r²SCAN+rVV10": {"highest_filled": -5.61, "lowest_empty": -1.29}, "HSE06-D3(BJ)": {"highest_filled": -6.3, "lowest_empty": -0.88}}, "dipole_e_Å": 0.53}, "binding": {"value": {"quantity": "adsorption energy of the whole precursor, which is negative where it binds", "eV": {"r²SCAN+rVV10": -0.59, "HSE06-D3(BJ)": -0.72, "optB88-vdW": -0.79, "rev-vdW-DF2": -0.56, "ωB97M-V": -0.65}, "agreement": "The slab's 5 methods with dispersion agree on the sign, and span 0.23 eV, or 39% of r²SCAN+rVV10's value."}, "held_by": "no bond or hydrogen bond, going by distances", "shortest_distances_Å": {"its Cl to an inhibitor's H": 2.9}, "height_of_its_Hf_above_the_undisturbed_layer's_highest_heavy_atom_Å": -3.8, "bader_charge_of_the_bound_molecule_e": 0.0}, "reactions": [{"sort": "exchange of its Cl with the face's O–H", "equation": "O–H* + HfCl₄ → O–HfCl₃* + HCl"}, {"sort": "scission of its Hf–Cl bond", "equation": "HfCl₄ → HfCl₃* + Cl*"}, {"sort": "an attack across the Si–O bond that anchors the inhibitor", "equation": "O–[C₁₀H₂₃Si]* + HfCl₄ → O–HfCl₃* + [C₁₀H₂₃Si]Cl"}], "rates": {"celsius": [150, 250, 350], "gas_pressure_Pa": 10, "log10_collisions_with_a_site_per_second": [4.2, 4.1, 4.1], "the_whole_molecule": {"vibrations": "estimated", "entropy_of_adsorption_J_per_mol_K_at_250_C_and_1_bar": -164, "desorption": {"log10_prefactor_per_second_at_250_C": 16.5, "arrhenius_activation_energy_eV_at_250_C": {"r²SCAN+rVV10": 0.48, "rev-vdW-DF2": 0.45, "optB88-vdW": 0.68, "HSE06-D3(BJ)": 0.6, "ωB97M-V": 0.54}, "log10_rate_constant_per_second": {"r²SCAN+rVV10": [10.8, 11.9, 12.6], "rev-vdW-DF2": [11.1, 12.2, 12.9], "optB88-vdW": [8.3, 9.9, 11.0], "HSE06-D3(BJ)": [9.3, 10.7, 11.6], "ωB97M-V": [10.1, 11.3, 12.1], "spread": [2.8, 2.3, 1.9]}}, "log10_share_of_sites_taken_if_it_did_not_react": {"r²SCAN+rVV10": [-6.6, -7.8, -8.5], "rev-vdW-DF2": [-7.0, -8.1, -8.8], "optB88-vdW": [-4.2, -5.8, -6.9], "HSE06-D3(BJ)": [-5.1, -6.6, -7.5], "ωB97M-V": [-5.9, -7.2, -8.1], "spread": [2.8, 2.3, 1.9]}}, "reactions": [{"equation": "O–H* + HfCl₄ → O–HfCl₃* + HCl"}, {"equation": "HfCl₄ → HfCl₃* + Cl*"}, {"equation": "O–[C₁₀H₂₃Si]* + HfCl₄ → O–HfCl₃* + [C₁₀H₂₃Si]Cl, where the inhibitor's group is in square brackets", "vibrations": "estimated", "over_its_transition_state_from_the_bound_molecule": {"log10_prefactor_per_second_at_250_C": 11.4, "log10_rate_constant_per_second": {"r²SCAN+rVV10": [-2.3, 0.3, 2.1], "rev-vdW-DF2": [-4.5, -1.5, 0.6], "optB88-vdW": [-3.4, -0.5, 1.4], "HSE06-D3(BJ)": [-1.0, 1.3, 2.9], "ωB97M-V": [0.1, 2.3, 3.7], "spread": [4.6, 3.8, 3.1]}}, "log10_rate_per_site_per_second_if_it_were_the_only_reaction": {"r²SCAN+rVV10": [-8.9, -7.5, -6.4], "rev-vdW-DF2": [-11.5, -9.5, -8.2], "optB88-vdW": [-7.5, -6.3, -5.5], "HSE06-D3(BJ)": [-6.2, -5.2, -4.6], "ωB97M-V": [-5.8, -5.0, -4.3], "spread": [5.7, 4.5, 3.9]}}]}}, "on_the_layer_with_one_molecule_missing": {"the_layer_alone": {"room_above_the_roomiest_site_Å": 4.3, "gap_eV": {"r²SCAN+rVV10": 4.35, "HSE06-D3(BJ)": 5.46}, "band_edges_from_the_vacuum_eV": {"r²SCAN+rVV10": {"highest_filled": -5.63, "lowest_empty": -1.28}, "HSE06-D3(BJ)": {"highest_filled": -6.31, "lowest_empty": -0.86}}, "dipole_e_Å": 0.54}, "binding": {"value": {"quantity": "adsorption energy of the whole precursor, which is negative where it binds", "eV": {"r²SCAN+rVV10": -2.3, "HSE06-D3(BJ)": -2.45, "optB88-vdW": -2.22, "rev-vdW-DF2": -1.92, "ωB97M-V": -2.51}, "agreement": "The slab's 5 methods with dispersion agree on the sign, and span 0.59 eV, or 26% of r²SCAN+rVV10's value."}, "held_by": "bonding of its Hf to the face's O, bonding of its Cl to the face's Hf and hydrogen bonding of its Cl to the face's H", "shortest_distances_Å": {"its Cl to the face's Hf": 2.65, "its Hf to the face's O": 2.12}, "height_of_its_Hf_above_the_undisturbed_layer's_highest_heavy_atom_Å": -5.4, "bader_charge_of_the_bound_molecule_e": -0.12, "notes_on_the_results": {"doubts": ["The search met a form of the layer that lies 0.29 eV below the one that it was given, and its energies count from that."]}}, "reactions": [{"sort": "exchange of its Cl with the face's O–H", "equation": "O–H* + HfCl₄ → O–HfCl₃* + HCl"}, {"sort": "scission of its Hf–Cl bond", "equation": "HfCl₄ → HfCl₃* + Cl*"}, {"sort": "an attack across the Si–O bond that anchors the inhibitor", "equation": "O–[C₁₀H₂₃Si]* + HfCl₄ → O–HfCl₃* + [C₁₀H₂₃Si]Cl", "outcome": "DFT converged a saddle. On the way in between the inhibitors, the potential found no hump that lay above both its own top of the reaction and a level 1.1 eV under the gas.", "doubts": ["Some of these results are doubtful; see the notes after them."], "values": [{"quantity": "energy of the saddle, from the layer and the gas apart", "eV": {"r²SCAN+rVV10": -0.1, "HSE06-D3(BJ)": -0.17, "optB88-vdW": -0.17, "rev-vdW-DF2": 0.06, "ωB97M-V": -0.27}, "agreement": "The slab's 5 methods with dispersion disagree on the sign, and span 0.33 eV, about a value near zero."}, {"quantity": "barrier, from the bound precursor to the saddle", "eV": {"r²SCAN+rVV10": 2.2, "HSE06-D3(BJ)": 2.28, "optB88-vdW": 2.04, "rev-vdW-DF2": 1.98, "ωB97M-V": 2.24}, "agreement": "The slab's 5 methods with dispersion span 0.30 eV, or 14% of r²SCAN+rVV10's value."}, {"quantity": "reaction energy with all the products on the surface, from the layer and the gas apart", "eV": {"r²SCAN+rVV10": -0.89, "HSE06-D3(BJ)": -0.97, "optB88-vdW": -0.93, "rev-vdW-DF2": -0.73, "ωB97M-V": -1.02}, "agreement": "The slab's 5 methods with dispersion agree on the sign, and span 0.29 eV, or 33% of r²SCAN+rVV10's value."}, {"quantity": "reaction energy with its last product in the gas, from the layer and the gas apart", "eV": {"r²SCAN+rVV10": 0.05, "HSE06-D3(BJ)": 0.08, "optB88-vdW": 0.38, "rev-vdW-DF2": 0.11, "ωB97M-V": 0.11}, "agreement": "The slab's 5 methods with dispersion agree on the sign, and span 0.33 eV, about a value near zero."}], "states": [{"state": "the reaction's top", "energy_eV": -0.1, "lengths_Å": {"Si104–Cl173": 2.42, "Hf172–O102": 2.0, "Si104–O102": 2.48, "Hf172–Cl173": 2.5}, "height_of_its_Hf_above_the_undisturbed_layer's_highest_heavy_atom_Å": -4.5, "other_changes_among_the_surface's_own_bonds": "Hf24–O51 parted", "bonded_neighbours_Å": {"O102": "Hf172 2.00, Hf55 2.12", "Si104": "C109 1.86, C105 1.87, C120 1.87, Cl173 2.42", "Hf172": "O102 2.00, O72 2.06, Cl174 2.42, Cl175 2.42, Cl173 2.50, Cl176 2.61", "Cl173": "Si104 2.42, Hf172 2.50"}, "bader_charges_e": {"O102": -1.32, "Si104": 2.82, "Hf172": 2.56, "Cl173": -0.7}, "gap_eV": {"r²SCAN+rVV10": 3.72, "HSE06-D3(BJ)": 4.75}, "dipole_e_Å": 0.18}, {"state": "the products on the surface", "energy_eV": -0.89, "lengths_Å": {"Si104–Cl173": 2.16, "Hf172–O102": 1.92, "Si104–O102": 3.69, "Hf172–Cl173": 2.73}, "height_of_its_Hf_above_the_undisturbed_layer's_highest_heavy_atom_Å": -4.4, "other_changes_among_the_surface's_own_bonds": "Hf24–O51 parted", "bonded_neighbours_Å": {"O102": "Hf172 1.92, Hf55 2.01", "Si104": "C109 1.85, C105 1.85, C120 1.85, Cl173 2.16", "Hf172": "O102 1.92, O72 2.05, Cl174 2.41, Cl175 2.44, Cl176 2.61, Cl173 2.73", "Cl173": "Si104 2.16, Hf172 2.73"}, "bader_charges_e": {"O102": -1.26, "Si104": 2.91, "Hf172": 2.56, "Cl173": -0.78}, "gap_eV": {"r²SCAN+rVV10": 3.65, "HSE06-D3(BJ)": 4.77}, "dipole_e_Å": 0.33}, {"state": "the surface without what leaves", "energy_eV": 0.05, "lengths_Å": {"Hf172–O102": 1.87}, "height_of_its_Hf_above_the_undisturbed_layer's_highest_heavy_atom_Å": -4.2, "other_changes_among_the_surface's_own_bonds": "Hf24–O51 parted", "bonded_neighbours_Å": {"O102": "Hf172 1.87, Hf55 2.07", "Hf172": "O102 1.87, O72 2.17, Cl175 2.36, Cl174 2.37, Cl176 2.52"}, "bader_charges_e": {"O102": -1.23, "Hf172": 2.5}, "gap_eV": {"r²SCAN+rVV10": 4.19, "HSE06-D3(BJ)": 5.28}, "dipole_e_Å": -0.31}], "notes_on_the_results": {"doubts": ["Its saddle wasn't followed down to the reactants and the products.", "The search met a form of the layer that lies 0.29 eV below the one that it was given, and its energies count from that."]}}], "rates": {"celsius": [150, 250, 350], "gas_pressure_Pa": 10, "log10_collisions_with_a_site_per_second": [4.2, 4.1, 4.1], "the_whole_molecule": {"vibrations": "estimated", "entropy_of_adsorption_J_per_mol_K_at_250_C_and_1_bar": -197, "desorption": {"log10_prefactor_per_second_at_250_C": 18.2, "arrhenius_activation_energy_eV_at_250_C": {"r²SCAN+rVV10": 2.28, "rev-vdW-DF2": 1.9, "optB88-vdW": 2.2, "HSE06-D3(BJ)": 2.44, "ωB97M-V": 2.49}, "log10_rate_constant_per_second": {"r²SCAN+rVV10": [-9.0, -3.8, -0.3], "rev-vdW-DF2": [-4.5, -0.1, 2.8], "optB88-vdW": [-8.0, -3.0, 0.4], "HSE06-D3(BJ)": [-10.8, -5.3, -1.5], "ωB97M-V": [-11.5, -5.8, -2.0], "spread": [7.0, 5.7, 4.8]}}, "log10_share_of_sites_taken_if_it_did_not_react": {"r²SCAN+rVV10": [0.0, 0.0, 0.0], "rev-vdW-DF2": [0.0, 0.0, 0.0], "optB88-vdW": [0.0, 0.0, 0.0], "HSE06-D3(BJ)": [0.0, 0.0, 0.0], "ωB97M-V": [0.0, 0.0, 0.0], "spread": [0.0, 0.0, 0.0]}}, "reactions": [{"equation": "O–H* + HfCl₄ → O–HfCl₃* + HCl"}, {"equation": "O–[C₁₀H₂₃Si]* + HfCl₄ → O–HfCl₃* + [C₁₀H₂₃Si]Cl, where the inhibitor's group is in square brackets", "vibrations": "estimated", "over_its_transition_state_from_the_bound_molecule": {"log10_prefactor_per_second_at_250_C": 13.1, "log10_rate_constant_per_second": {"r²SCAN+rVV10": [-13.6, -8.5, -5.0], "rev-vdW-DF2": [-11.0, -6.4, -3.2], "optB88-vdW": [-11.8, -7.0, -3.8], "HSE06-D3(BJ)": [-14.6, -9.3, -5.7], "ωB97M-V": [-14.0, -8.9, -5.3], "spread": [3.6, 2.9, 2.5]}}, "log10_rate_per_site_per_second_if_it_were_the_only_reaction": {"r²SCAN+rVV10": [-13.6, -8.5, -5.0], "rev-vdW-DF2": [-11.0, -6.4, -3.3], "optB88-vdW": [-11.8, -7.0, -3.8], "HSE06-D3(BJ)": [-14.6, -9.3, -5.7], "ωB97M-V": [-14.0, -8.9, -5.3], "spread": [3.6, 2.9, 2.4]}}]}}, "run_times": ["annealing of the layer with the learned potential PET-MAD and D3(BJ), 2 runs (171 to 204 atoms): 481 to 746 s each on 16 vCPUs (AMD EPYC).", "search for the precursor's poses on the layer with the learned potential PET-MAD and D3(BJ), 2 runs (176 to 209 atoms): 514 to 751 s each on 16 vCPUs (AMD EPYC).", "search for the precursor's reaction in the layer with the learned potential PET-MAD and D3(BJ), 6 runs (176 to 209 atoms): 2,400 to 4,277 s each on 16 vCPUs (AMD EPYC).", "r²SCAN+rVV10 relaxation of a molecule in the DFT code, with the learned potential PET-MAD choosing the steps, 2 runs (2 to 5 atoms): 15 to 19 s each on 8 vCPUs (AMD EPYC).", "r²SCAN+rVV10 single point of a molecule in the DFT code, with a search for lower electronic states, 2 runs (2 to 5 atoms): 16 to 35 s each on 8 vCPUs (AMD EPYC).", "r²SCAN+rVV10 relaxation, with the learned potential PET-MAD choosing the steps, 28 runs (141 to 209 atoms): 38 to 408 s each on 16 vCPUs (AMD EPYC, Intel Xeon).", "anneals by molecular dynamics, and relaxations with a learned potential, and not DFT, 10 runs (176 to 209 atoms): 45 to 141 s each on one shared H100.", "r²SCAN+rVV10 single point, with a search for lower electronic states, 23 runs (141 to 209 atoms): 124 to 337 s each on 16 vCPUs (AMD EPYC, Intel Xeon).", "r²SCAN+rVV10 held relaxation, with the learned potential PET-MAD choosing the steps, 11 runs (176 to 209 atoms): 48 to 137 s each on 16 vCPUs (AMD EPYC).", "r²SCAN+rVV10 search for a saddle in the DFT code, with the learned potential PET-MAD choosing the steps, 4 runs (176 to 209 atoms): 101 to 356 s each on 16 vCPUs (AMD EPYC).", "r²SCAN+rVV10 relaxation of a molecule in the DFT code, with the learned potential PET-MAD choosing the steps, 2 runs (35 atoms): 53 to 65 s each on 16 vCPUs (AMD EPYC).", "r²SCAN+rVV10 single point of a molecule in the DFT code, with a search for lower electronic states, 2 runs (35 atoms): 57 to 71 s each on 16 vCPUs (AMD EPYC).", "rev-vdW-DF2 single point, with a search for lower electronic states, 3 runs (171 to 204 atoms): 59 to 282 s each on 16 vCPUs (AMD EPYC, Intel Xeon).", "optB88-vdW single point, with a search for lower electronic states, 3 runs (171 to 204 atoms): 71 to 119 s each on 16 vCPUs (AMD EPYC, Intel Xeon).", "HSE06-D3(BJ) single point, with a search for lower electronic states, 3 runs (171 to 204 atoms): 585 to 904 s each on 16 vCPUs (AMD EPYC, Intel Xeon).", "a run of the DFT code that needed more memory, 2 runs (204 to 209 atoms): 754 to 3,561 s each on 16 vCPUs (AMD EPYC).", "ωB97M-V single point, with a search for lower electronic states (204 atoms): 1,446 s on 32 vCPUs (AMD EPYC).", "rev-vdW-DF2 single point of a molecule in the DFT code, with a search for lower electronic states, 2 runs (2 to 5 atoms): 15 to 25 s each on 8 vCPUs (AMD EPYC).", "optB88-vdW single point of a molecule in the DFT code, with a search for lower electronic states, 2 runs (2 to 5 atoms): 11 to 25 s each on 8 vCPUs (AMD EPYC).", "HSE06-D3(BJ) single point of a molecule in the DFT code, with a search for lower electronic states, 2 runs (2 to 5 atoms): 14 to 31 s each on 8 vCPUs (AMD EPYC).", "ωB97M-V single point of a molecule in the DFT code, with a search for lower electronic states, 2 runs (2 to 5 atoms): 35 to 54 s each on 8 vCPUs (AMD EPYC).", "rev-vdW-DF2 single point of a molecule in the DFT code, with a search for lower electronic states, 2 runs (35 atoms): 30 to 50 s each on 16 vCPUs (AMD EPYC).", "optB88-vdW single point of a molecule in the DFT code, with a search for lower electronic states, 2 runs (35 atoms): 23 to 36 s each on 16 vCPUs (AMD EPYC).", "HSE06-D3(BJ) single point of a molecule in the DFT code, with a search for lower electronic states, 2 runs (35 atoms): 53 to 63 s each on 16 vCPUs (AMD EPYC).", "ωB97M-V single point of a molecule in the DFT code, with a search for lower electronic states, 2 runs (35 atoms): 93 to 160 s each on 16 vCPUs (AMD EPYC).", "rev-vdW-DF2 single points on 10 structures in the DFT code, with a search for lower electronic states, 2 runs (176 to 209 atoms): 725 to 920 s each on 16 vCPUs (AMD EPYC).", "optB88-vdW single points on 10 structures in the DFT code, with a search for lower electronic states, 2 runs (176 to 209 atoms): 782 to 939 s each on 16 vCPUs (AMD EPYC).", "HSE06-D3(BJ) single points on 10 structures in the DFT code, with a search for lower electronic states, 2 runs (176 to 209 atoms): 5,480 to 6,775 s each on 16 vCPUs (AMD EPYC).", "ωB97M-V single points on 10 structures in the DFT code, with a search for lower electronic states (209 atoms): 24,818 s on 32 vCPUs (Intel Xeon).", "ωB97M-V single point, with a search for lower electronic states, 2 runs (171 to 176 atoms): 1,930 to 4,051 s each on 16 vCPUs (AMD EPYC, Intel Xeon).", "ωB97M-V single points on 10 structures in the DFT code, with a search for lower electronic states (176 atoms): 24,660 s on 16 vCPUs (AMD EPYC)."]}